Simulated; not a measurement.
{"formula": "CdP4", "space_group": "P2_1/c", "property": "an insulator's quasiparticle gap, as photoemission measures it", "method": {"name": "a repeat of G₀W₀, starting from the crystal as relaxed in r²SCAN", "program": "VASP 6.6.1", "settings": {"start": "r²SCAN"}, "as_run": ["G₀W₀ was repeated only on a coarser k-mesh and with the smaller bases, with no estimate of the repeat's own error. The corrections for finer meshes and for the largest basis are our DFT code's in both results, and are unchecked."], "by_quantity": ["band gap, least direct gap: G₀W₀ from r²SCAN"], "the_first_calculation_in_general": "One step of many-body perturbation theory corrects a starting functional's band edges for screened exchange and correlation. Excitons, phonons and spin–orbit coupling, which usually lower absorption edges, are left out. Started from r²SCAN it averaged 0.1 eV above 24 simple solids' measured gaps, and started from HSE06 0.3, scattering by 0.2. From r²SCAN, shallow filled d levels left gaps too narrow, by 1.4 eV in CuCl and 0.5 in ZnO, probably partly because our basis is incomplete. Our DFT code calculates the quasiparticle levels. Our own scripts extrapolate them in plane waves and k-points, interpolate the corrections onto the crystal's denser bands, and for heavy atoms may estimate spin–orbit coupling from its effect in r²SCAN."}, "caution": "Some of these results are doubtful; see the notes after them.", "structure": {"cell": {"a": 5.29, "b": 5.176, "c": 7.662, "beta": 99.48}, "sites": [["Cd", "2a", 0, 0, 0], ["P", "4e", 0.2622, 0.2104, 0.7517], ["P", "4e", 0.3995, 0.602, 0.1002]], "relaxed_in": "r²SCAN", "starting_structure": "a measured one from the Crystallography Open Database"}, "values": {"band_gap_by_G₀W₀_from_r²SCAN_in_eV": 1.11, "least_direct_gap_by_G₀W₀_from_r²SCAN_in_eV": 1.26, "excess_of_the_least_direct_gap_over_the_band_gap_by_G₀W₀_from_r²SCAN_in_eV": 0.16}, "notes_on_the_results": {"notes": ["VASP repeated G₀W₀ from r²SCAN on the ground state's structure, with its own PAW files, on 4 k-points. A band edge lies off that mesh, so the two codes are taken to differ there as they do on it. VASP also repeated the runs that extrapolate the basis, up to a cutoff of 165 eV in the screening, on a coarse mesh. The corrections for finer meshes and higher cutoffs are our DFT code's.", "Band gap by G₀W₀: 1.11 eV with VASP's runs in place of those of our DFT code, against 1.05 from our DFT code alone. The least direct gap is 1.26 eV, against 1.20.", "G₀W₀ was repeated only on a coarser k-mesh and with the smaller bases, with no estimate of the repeat's own error. The corrections for finer meshes and for the largest basis are our DFT code's in both results, and are unchecked."]}, "run_times": {"this_calculation": ["VASP, G₀W₀@r²SCAN quasiparticle energies with their ground state, 3 runs (10 atoms, 4 k-points): from 3.9 min (512 bands, 100 eV screening cutoff) to 4.7 min (1,040 bands, 165 eV screening cutoff) on 16 vCPUs (Intel Xeon), summing to 13 min."]}}